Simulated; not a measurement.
{"formula": "YCo2GeP", "space_group": "I4mm", "property": "optical response and colour of a metal", "method": {"name": "r²SCAN", "program": "dft", "known_error": "In our tests on 21 metals, its reflectance near 633 nm missed the measured one by 4 percentage points in the median, but by 19 to 28 in copper, TiN and AuAl₂, and in an earlier test by 38 in VN."}, "notes": ["The spectrum is that of independent particles, without local fields or spin–orbit coupling. The free electrons' damping isn't calculated, but taken as 0.1 eV. The transitions between bands are smeared by 0.1 eV, and their lifetimes, which would smooth peaks and dips, are left out.", "A reflectance is a flat surface's at normal incidence, and the colour is that of its mirror reflection in daylight. They and ε are means over polarisations. The film is free-standing and has that mean ε, and the sunlight is AM1.5G. The sphere is far smaller than the wavelength, and a value for a range is a mean over photon energy.", "These are the figures of the magnetic order that is given, and can change much with that order. The plasma energy and colour can be far off if the moments are false.", "The lowest plasmon is taken as the first energy at which ε₁ rises through zero with an ε₂ under 2, or under 5 if that zero is sharp. The strongest peak of energy loss can lie far higher. Over 8 eV ε₁ often grazes zero, so the plasmon can be many eV wide, and another zero could have counted. Its energy hasn't been tested against measurement.", "The remaining notes are on the crystal's structure and ground state.", "r²SCAN can give a metal moments that are too large, or that the real one lacks, and can choose the wrong order."], "structure": {"cell": {"a": 3.923, "c": 9.569}, "sites": [["Y", "2a", 0, 0, 0], ["Co", "4b", 0, 0.5, 0.2396], ["Ge", "2a", 0, 0, 0.3702], ["P", "2a", 0, 0, 0.6334]], "relaxed_in": "r²SCAN", "starting_structure": "a calculated one from the Open Quantum Materials Database"}, "values": {"unscreened_plasma_energy_of_free_electrons_eV": 4.51, "least_unscreened_plasma_energy_over_polarisations_eV": 3.89, "polarisation_of_plasmon_and_onset": "along c", "lowest_plasmon_eV": 18.55, "interband_onset_eV": null, "reflectance_percent": {"450 nm": 40, "550 nm": 39, "633 nm": 41, "650 nm": 41}, "permittivity_at_633_nm": {"ε1": 3.5, "ε2": 12}, "interband_ε2": {"0.5 eV": 35, "0.75 eV": 29, "1 eV": 20, "1.25 eV": 13, "1.5 eV": 13, "2 eV": 12, "3 eV": 10, "5 eV": 8.3}, "colour_CIELAB": {"L*": 69, "a*": 2, "b*": 0, "C*": 2}, "sunlight_absorbed_by_an_opaque_piece_percent": 50, "daylight_through_a_10_nm_film_percent": 37, "width_of_hyperbolic_range_eV": 0.0, "absorption_of_a_small_sphere_in_water_um2_per_um3": {"400 to 700 nm": 16, "700 to 1350 nm": 9.0}, "mean_interband_ε2_from_800_to_2500_nm": 21}, "ground_state": {"method": "r²SCAN", "program": "dft", "energy_above_hull_meV_per_atom": 0, "magnetic_order": "ferromagnetic"}, "notes_on_the_results": {"notes": ["The free electrons' plasma energy is 4.51 eV (3.9 across c and 5.6 along c). The plasmon is given for light polarised along c, where the crystal conducts best. That polarisation's ε₁ first rises through zero at 1.73 eV, but with an ε₂ of 7.1 that is too damped to count as a plasmon. The lowest zero that is sharp, or has little loss, is the plasmon at 18.55 eV.", "Up to 8 eV, the mean ε₂ of the transitions between bands has a local peak of 35 at 0.5 eV. For light polarised along c, the ε₂ of the transitions between bands is already over 1 at 0.3 eV, the lowest energy that is looked at, so no onset is given. A clear window, in which it stays under 1 just above the plasmon, is looked for only where the plasmon lies under 5 eV.", "At 633 nm, depending on the polarisation, it reflects 44% across c and 34% along c, a contrast of 10 points.", "The absorption of a small sphere of it in water has no strong, clear peak between 0.5 and 5 eV, but rises to 46 μm² per μm³ by 5 eV. The sphere's plasmon needs ε₁ near −3.5 and a small ε₂.", "From 1.30 eV to 1.72 eV, ε₁ is negative for one polarisation and positive for another, and that is the widest of several such stretches. But to count as hyperbolic it has to be larger in size than ε₂ in both, and no such range is 0.05 eV wide. Within that stretch it comes nearest at 1.48 eV, where ε is 5.2 + 16i across c and −5.5 + 8.4i along c."]}, "run_times": {"this_property": ["r²SCAN single point with independent-particle optics (5 atoms, 1,200 k-points, 39 empty bands, k·p interpolation between the k-points, spin-polarised): 47 min on 4 vCPUs (AMD EPYC)."]}}